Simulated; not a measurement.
{"formula": "CsAuCl2", "space_group": "R-3m", "property": "orbital make-up of the electronic states", "method": {"name": "r²SCAN+rVV10, with Löwdin's projections of the states", "program": "our DFT code", "known_error": "In our tests on 61 crystals, our DFT code and VASP agreed within 0.05 eV on a centre and 1 point on a share nine times in ten, but another choice of orbitals often changes a share by 10 to 60% of itself, and typically moves a centre by 0.1 eV, or by 0.3 for an early metal's d and 0.7 for a metal's p."}, "notes": ["Our DFT code projects the states on free atoms' orbitals, made orthogonal by Löwdin's method, and our own script averages over energy, so counts and shares are approximate.", "A shell's centre is the mean energy of the middle 80% of its filled states, over all its element's atoms, and its marks are the means around their 10% and 90% points. Its count includes its share of the bonds, so a formally empty shell has one too.", "Energies are from the valence-band top, and states are counted down to −12 eV, or −17 for Cs 5p and Cl 3p. A shell may have gaps between its marks, so its centre is a mean and needn't be a level. Weight in a distant band can pull a mark far out, and the centre too.", "The shares of the highest filled and the lowest empty state are means over any states that are degenerate with them. Those within 0.3 eV can differ, since a flatter band nearby can outweigh that state.", "The empty d shell of Cs isn't projected on, so the other atoms' shares take in part of that weight.", "These states are calculated without spin–orbit coupling, which would split Au 5d and Cs 5p.", "The remaining notes are on the crystal's structure and ground state.", "In our tests on compounds of Rh, Ir, Pd, Pt or Au with oxygen or a halogen, the gap in r²SCAN+rVV10 was typically 30 to 50% narrower than HSE06's, which may itself be too wide.", "With spin–orbit coupling a gap in r²SCAN+rVV10 is usually too narrow, so it needn't be nearer the real one than the gap without."], "caution": "Some of these results are doubtful; see the notes after them.", "values": {"filled_shells": {"Cs 5p": {"electrons_per_atom": 6.0, "centre_eV": -6.71, "lower_mark_eV": -6.8, "upper_mark_eV": -6.5}, "Au 5d": {"electrons_per_atom": 9.6, "centre_eV": -1.49, "lower_mark_eV": -3.5, "upper_mark_eV": -0.2}, "Cl 3p": {"electrons_per_atom": 5.6, "centre_eV": -2.09, "lower_mark_eV": -4.2, "upper_mark_eV": -0.2}}, "shares_within_0.3_eV_of_the_valence_band_top_percent": {"Cl 3p": 53, "Au 5d": 45, "the rest": 2}, "shares_within_0.3_eV_of_the_conduction_band_bottom_percent": {"Cl 3p": 17, "Au 5d": 12, "the rest": 71}, "shares_of_the_highest_filled_state_percent": {"Cl 3p": 57, "Au 5d": 42, "the rest": 1}, "shares_of_the_lowest_empty_state_percent": {"Cl 3p": 15, "Au 5d": 13, "the rest": 72}}, "structure": {"cell": {"a": 5.621, "c": 20.693}, "sites": [["Cs", "3a", 0, 0, 0], ["Au", "3b", 0, 0, 0.5], ["Cl", "6c", 0, 0, 0.3905]], "relaxed_in": "r²SCAN+rVV10", "starting_structure": "a calculated one from the Alexandria database"}, "ground_state": {"method": "r²SCAN+rVV10", "program": "our DFT code", "energy_above_hull_meV_per_atom": 167, "magnetic_order": "none"}, "notes_on_the_results": {"notes": ["The highest energy at which Cs 5p holds most of the states is −6.61 eV, and the next band begins 1.60 eV above that.", "The rest of the states lies in shells that aren't named, such as most elements' outer s, or in no orbital, as between the atoms. At the conduction-band bottom it is so large that the named shells are a poor description. Most metals' empty p shells aren't projected on, so their neighbours' counts and shares take in part of that weight."]}, "run_times": {"this_property": ["Our DFT code, r²SCAN+rVV10 single point with density of states (4 atoms, 6×6×6 k-mesh, 12×12×12 k-mesh for the density of states): 17 s on 16 vCPUs (Intel Xeon)."]}}